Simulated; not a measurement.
{"formula": "Mn2Fe3", "space_group": "P4/mmm", "property": "plasma frequency and Fermi velocity", "method": {"name": "r²SCAN", "program": "The DFT code and BoltzTraP2 26.3.1", "known_error": "In our tests on 28 metals, its plasma frequencies missed the measured ones by 13% in the median and were mostly too high, most of all in the magnets Fe and FeSn, at 1.7 and 2.6 times the measured."}, "notes": ["BoltzTraP2 interpolated the bands from 180 irreducible k-points. The sums over the Fermi surface are at 300 K, without spin–orbit coupling. The plasma frequency is Drude's, unscreened. All electrons are taken to have one mean free path λ, which isn't calculated. Correlations that make electrons heavier are left out.", "These are the figures of the magnetic order that is given, and can change much with that order.", "The remaining notes are on the crystal's structure and ground state.", "r²SCAN puts the magnetic metals Cr, Fe and Co too low in energy beside many of their compounds, so one that has been made can seem unstable, most of all where that element is among its competing phases.", "r²SCAN can give a metal moments that are too large, or that the real one lacks, and can choose the wrong order.", "r²SCAN's large moments on Mn made several metals' volumes over 5% too large in our tests."], "caution": "The crystal's structure or ground state is in some doubt; see the notes after the results.", "structure": {"cell": {"a": 2.697, "c": 17.594}, "sites": [["Mn", "2g", 0, 0, 0.1906], ["Mn", "2g", 0, 0, 0.3963], ["Fe", "1a", 0, 0, 0], ["Fe", "1d", 0.5, 0.5, 0.5], ["Fe", "2h", 0.5, 0.5, 0.0896], ["Fe", "2h", 0.5, 0.5, 0.2927]], "relaxed_in": "r²SCAN", "starting_structure": "a guess, made by putting other elements into another crystal's structure, and relaxing or resizing it with learned potentials"}, "values": {"plasma_frequency_eV": 2.61, "rms_fermi_velocity_1e5_m_per_s": 2.48, "resistivity_times_mean_free_path_1e-16_ohm_m2": 23.2, "lowest_plasma_frequency_eV": 2.4, "highest_plasma_frequency_eV": 2.71, "resistivity_times_mean_free_path_along_best_axis_1e-16_ohm_m2": 20.9, "resistivity_times_mean_free_path_along_worst_axis_1e-16_ohm_m2": 29.7, "spin_polarisation_of_current_percent": 17}, "ground_state": {"method": "r²SCAN", "program": "dft", "energy_above_hull_meV_per_atom": 123, "magnetic_order": "ferrimagnetic"}, "notes_on_the_results": {"notes": ["The plasma frequency is 2.71 eV in the ab plane and 2.40 along c, with a root mean square of 2.61.", "The resistivity times λ is 20.9 × 10⁻¹⁶ Ω m² in the ab plane and 29.7 along c, with a harmonic mean of 23.2.", "The mean plasma frequency is 1.99 eV for the majority spin and 1.68 eV for the minority spin, which add in squares. In these sums the two spins have 0.15 and 0.39 states per eV and atom, with root-mean-square velocities of 3.63 and 1.87 × 10⁵ m/s. With one relaxation time, the current's spin polarisation is 17%, in favour of the majority spin.", "The remaining notes are on the crystal's structure and ground state.", "A non-collinear magnetic order, of which none was calculated, is likely to be lower.", "In its magnetic order, a distortion shifts atoms by up to 0.04 Å, which is averaged out in the structure that is given."]}, "run_times": {"this_property": ["r²SCAN single point with band energies, 3 runs (10 atoms, 676 k-points, spin-polarised): from 20 s (bands at 77 k-points) to 40 s (bands at 320 k-points) on 16 vCPUs (AMD EPYC), summing to 82 s.", "BoltzTraP2, band interpolation and Boltzmann transport, 2 runs (10 atoms, 18 bands): 6 s (77 irreducible k-points) and 6 s (180 irreducible k-points) on 4 vCPUs (AMD EPYC).", "Together these used 23 vCPU-minutes."]}}